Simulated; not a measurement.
{"formula": "YInSeS", "space_group": "R3m", "property": "phonon spectrum", "method": {"name": "harmonic phonons by finite displacements in r²SCAN+rVV10", "program": "The DFT code for the forces and phonopy 4.13 for the interpolation, with our own scripts for the force constants and sums", "known_error": "In our tests of r²SCAN on insulators without moments, the highest optical frequency at Γ, without any longitudinal shift, was typically 1.3% from the measured one (91 crystals) and the entropy at 298 K 1.2% (62), with nine in ten within about 6 and 4%, but one soft polar mode was 30% too low."}, "notes": ["The force constants are from frozen waves at 8 distinct wavevectors, on a superlattice that is at least 16 Å across.", "The LO–TO splitting is from Born charges and ε∞ found by perturbation theory with r²SCAN.", "The optical frequencies at Γ are without the shift of the longitudinal modes.", "The sums over the modes are given whether or not the crystal survives to each temperature, and leave out anharmonicity and thermal expansion.", "An instability between the calculated wavevectors could be missed, as could a weak one to a uniform strain.", "The Debye temperature is that of a Debye spectrum with the same mean frequency, and can lie far from the usual one, which rests on the sound waves.", "The dispersion's lines are in the reciprocal axes of the conventional cell, and run from Γ up to the wave that doubles the primitive cell. A point with * is interpolated, which is least sure for the lowest branches, and can make a real mode imaginary. At ζ = 0 the longitudinal modes have their shift for that direction.", "Wavevectors q are in the reciprocal axes of the conventional cell."], "caution": "The crystal's structure or ground state is in some doubt; see the notes after the results.", "values": {"has_imaginary_modes": false, "highest_frequency_cm-1": 291, "optical_frequencies_at_gamma_cm-1": [48, 48, 83, 127, 127, 180, 223, 223, 245], "highest_longitudinal_frequency_at_gamma_cm-1": 291, "frequencies_at_zone_boundary_cm-1": {"q = (0, 0, 3/2)": [22, 22, 48, 48, 60, 105, 126, 126, 194, 224, 224, 291], "q = (0, 1/2, 1)": [32, 43, 60, 91, 92, 129, 132, 146, 170, 224, 237, 264], "q = (1/2, 0, 1/2)": [40, 43, 50, 77, 94, 126, 133, 153, 173, 225, 232, 259]}, "dispersion_cm-1": {"(ζ, 0, 0)": {"ζ = 0": [0, 0, 0, 48, 55, 83, 127, 147, 180, 223, 245, 283], "ζ = 3/8*": [32, 42, 55, 84, 86, 129, 130, 147, 168, 225, 230, 268], "ζ = 3/4": [32, 39, 57, 71, 82, 102, 128, 155, 168, 224, 236, 265], "ζ = 9/8*": [30, 33, 50, 53, 68, 95, 129, 143, 179, 223, 246, 271], "ζ = 3/2": [32, 43, 60, 91, 92, 129, 132, 146, 170, 224, 237, 264]}, "(ζ, ζ, 0)": {"ζ = 0": [0, 0, 0, 48, 55, 83, 127, 147, 180, 223, 245, 283], "ζ = 1/6*": [27, 42, 53, 80, 88, 113, 133, 146, 165, 227, 233, 270], "ζ = 1/4": [31, 48, 56, 82, 110, 129, 143, 148, 161, 226, 237, 258], "ζ = 1/3*": [32, 50, 56, 81, 127, 131, 148, 149, 154, 227, 242, 253], "ζ = 1/2": [32, 43, 60, 91, 92, 129, 132, 146, 170, 224, 237, 264]}, "(0, 0, ζ)": {"ζ = 0": [0, 0, 0, 48, 48, 127, 127, 128, 190, 223, 223, 291], "ζ = 3/8*": [8, 8, 20, 48, 48, 125, 127, 127, 191, 223, 223, 291], "ζ = 3/4*": [16, 16, 39, 48, 48, 118, 127, 127, 193, 223, 223, 291], "ζ = 9/8*": [20, 20, 48, 48, 54, 110, 127, 127, 194, 223, 223, 291], "ζ = 3/2": [22, 22, 48, 48, 60, 105, 126, 126, 194, 224, 224, 291]}}, "density_of_states": {"bin_width_cm-1": 20, "percent_of_modes": [0, 10, 15, 3, 11, 4, 13, 10, 7, 0, 0, 15, 4, 5, 0]}, "mean_frequency_cm-1": 132, "mean_frequency_by_element_cm-1": {"Y": 141, "In": 52, "Se": 124, "S": 213}, "debye_temperature_of_the_mean_frequency_K": 254, "widest_gap_cm-1": 29, "branch_groups": [{"branches": 9, "range_cm-1": [0, 194], "kinetic_energy_percent": {"In": 33, "Se": 33, "Y": 26}}, {"branches": 3, "range_cm-1": [223, 291], "kinetic_energy_percent": {"S": 76, "Y": 22}}], "zero_point_energy_meV_per_atom": 24.6, "vibrational_free_energy_meV_per_atom": {"50 K": 23, "100 K": 16, "200 K": -10, "298 K": -48, "600 K": -208, "1000 K": -480}, "vibrational_entropy_J_per_K_mol_atoms": {"50 K": 7.9, "100 K": 18.0, "200 K": 32.4, "298 K": 41.7, "600 K": 58.7, "1000 K": 71.4}, "isochoric_heat_capacity_J_per_K_mol_atoms": {"50 K": 10.9, "100 K": 18.1, "200 K": 22.7, "298 K": 23.9, "600 K": 24.7, "1000 K": 24.8}, "isochoric_specific_heat_at_298_K_J_per_g_K": 0.303, "mean_on_site_force_constant_N_per_m": {"Y": 126, "In": 22, "Se": 79, "S": 92}, "rms_displacement_along_one_axis_at_298_K_Å": {"Y": 0.11, "In": 0.186, "Se": 0.112, "S": 0.111}, "rms_displacement_along_one_axis_at_0_K_Å": {"Y": 0.043, "In": 0.057, "Se": 0.045, "S": 0.055}, "rms_displacement_by_axis_at_298_K_Å": {"Y": {"c": 0.14, "perpendicular to c": 0.092}, "In": {"c": 0.202, "perpendicular to c": 0.177}, "Se": {"c": 0.122, "perpendicular to c": 0.107}, "S": {"c": 0.114, "perpendicular to c": 0.11}}}, "structure": {"cell": {"a": 4.032, "c": 23.088}, "sites": [["Y", "3a", 0, 0, 0], ["In", "3a", 0, 0, 0.169], ["Se", "3a", 0, 0, 0.591], ["S", "3a", 0, 0, 0.3925]], "relaxed_in": "r²SCAN+rVV10", "starting_structure": "a calculated one from the Alexandria database"}, "ground_state": {"method": "r²SCAN+rVV10", "program": "dft", "energy_above_hull_meV_per_atom": 86, "magnetic_order": "none"}, "notes_on_the_results": {"notes": ["The zone's boundary is listed only where a wave doubles the cell. The softest mode there has 49% of its kinetic energy on In, 23% on Y and 20% on Se, and moves the atoms mostly perpendicular to c. In moves furthest.", "The remaining notes are on the crystal's structure and ground state.", "At its size, the gap in r²SCAN+rVV10 is typically 20 to 40% too narrow, by our tests, and can be under half the real one."]}, "run_times": {"this_property": ["r²SCAN+rVV10 single point, 9 runs (4 atoms, 256 k-points): 17 to 29 s each on 4 vCPUs (Intel Xeon), summing to 4.1 min.", "r²SCAN+rVV10 single point, 48 runs: from 5 s (8 atoms, 128 k-points) to 37 s (16 atoms, 64 k-points) on 16 vCPUs, summing to 16 min.", "r²SCAN DFPT permittivity and Born charges with their ground state (4 atoms, 196 k-points, further k-points of its own for the field's response): 55 s on 4 vCPUs (Intel Xeon).", "phonopy, phonon spectrum and thermal properties from given force constants (4 atoms): 2 s on 4 vCPUs (AMD EPYC).", "phonopy, phonon density of states from given force constants (4 atoms): 2 s on 4 vCPUs (AMD EPYC).", "phonopy, phonon dispersion from given force constants (4 atoms): 2 s on 4 vCPUs (AMD EPYC).", "Together these used 4.6 vCPU-hours."]}}